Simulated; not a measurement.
{"formula": "NbMn2Ni9", "space_group": "P4/mmm", "property": "magnetic moments under pressure", "method": {"name": "r²SCAN, from cells of slightly less and more volume with the shape and atoms relaxed, at 0 K", "program": "dft", "known_error": "In our tests of r²SCAN on three strongly magnetic metals, the net moment's fall with pressure was within 12% of the measured one in two of them, but three times too small in YFe₂, and in 29 crystals whose d ln m/d ln V was 1 or more, another meta-GGA found no magnetic order in half, and typically differed by a factor of two in the rest."}, "notes": ["The remaining notes are on the crystal's structure and ground state.", "r²SCAN can give a metal moments that are too large, or that the real one lacks, and can choose the wrong order."], "caution": "The crystal's structure or ground state is in some doubt; see the notes after the results.", "values": {"log_moment_slope_with_log_volume": 0.63, "hydrostatic_bulk_modulus_GPa": 198}, "structure": {"cell": {"a": 3.588, "c": 10.734}, "sites": [["Nb", "1a", 0, 0, 0], ["Mn", "2g", 0, 0, 0.3387], ["Ni", "1c", 0.5, 0.5, 0], ["Ni", "2e", 0, 0.5, 0.5], ["Ni", "2h", 0.5, 0.5, 0.334], ["Ni", "4i", 0, 0.5, 0.17]], "relaxed_in": "r²SCAN", "starting_structure": "a calculated one from the Alexandria database"}, "ground_state": {"method": "r²SCAN", "program": "dft", "energy_above_hull_meV_per_atom": 15, "magnetic_order": "ferromagnetic", "kind_of_order_is_decided_in_this_method": false}, "notes_on_the_results": {"notes": ["With 2% less and more volume (steps of 0.02 in ln V), and the shape and atoms relaxed, in the same magnetic order, the pressure changes by +4.14 and −3.77 GPa, which is a bulk modulus of 198 GPa. Each 1% of volume changes a by 0.33% and c by 0.34%.", "The integral of the spin density's size, which is 1.11 μB per atom, changes by −1.32% when squeezed and by +1.22% when stretched, so d ln m/d ln V is 0.63. The net moment changes by −0.113 and +0.099 μB per formula unit.", "The remaining notes are on the crystal's structure and ground state.", "The magnetic order is undecided, since the lowest states are too close to rank with confidence."]}, "run_times": {"this_property": ["r²SCAN relaxation in a fixed cell, 5 runs (12 atoms, 600 k-points, spin-polarised): from 14 s (2 steps) to 39 s (3 steps) on 16 vCPUs, summing to 2.3 min."]}}